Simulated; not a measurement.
{"formula": "NaBS4O14", "space_group": "P2_1/c", "property": "orbital make-up of the electronic states", "method": {"name": "r²SCAN, with Löwdin's projections of the states", "program": "our DFT code", "known_error": "In our tests on 61 crystals, our DFT code and VASP agreed within 0.05 eV on a centre and 1 point on a share nine times in ten, but another choice of orbitals often changes a share by 10 to 60% of itself, and typically moves a centre by 0.1 eV, or by 0.3 for an early metal's d and 0.7 for a metal's p."}, "notes": ["Our DFT code projects the states on free atoms' orbitals, made orthogonal by Löwdin's method, and our own script averages over energy, so counts and shares are approximate.", "A shell's centre is the mean energy of the middle 80% of its filled states, over all its element's atoms, and its marks are the means around their 10% and 90% points. Its count includes its share of the bonds, so a formally empty shell has one too.", "Energies are from the valence-band top, and states are counted down to −12 eV. A shell may have gaps between its marks, so its centre is a mean and needn't be a level. Weight in a distant band can pull a mark far out, and the centre too.", "The shares of the highest filled and the lowest empty state are means over any states that are degenerate with them. Those within 0.3 eV can differ, since a flatter band nearby can outweigh that state.", "The remaining notes are on the crystal's structure and ground state.", "The gap in r²SCAN is typically 20 to 30% too narrow, by our tests."], "caution": "Some of these results are doubtful; see the notes after them.", "values": {"filled_shells": {"B 2p": {"electrons_per_atom": 1.1, "centre_eV": -7.41, "lower_mark_eV": -10.3, "upper_mark_eV": -2.9}, "S 3p": {"electrons_per_atom": 1.4, "centre_eV": -6.43, "lower_mark_eV": -10.8, "upper_mark_eV": -2.5}, "O 2p": {"electrons_per_atom": 4.8, "centre_eV": -2.84, "lower_mark_eV": -7.6, "upper_mark_eV": -0.4}}, "shares_within_0.3_eV_of_the_valence_band_top_percent": {"O 2p": 98, "the rest": 1}, "shares_within_0.3_eV_of_the_conduction_band_bottom_percent": {"O 2p": 22, "S 3p": 6, "the rest": 72}, "shares_of_the_highest_filled_state_percent": {"O 2p": 99, "the rest": 1}, "shares_of_the_lowest_empty_state_percent": {"O 2p": 18, "S 3p": 4, "the rest": 78}}, "structure": {"cell": {"a": 10.998, "b": 8.654, "c": 12.754, "beta": 109.86}, "sites": [["Na", "4e", 0.1989, 0.2327, 0.0737], ["B", "4e", 0.2598, 0.727, 0.3319], ["S", "4e", 0.0813, 0.611, 0.6749], ["S", "4e", 0.1181, 0.5962, 0.9075], ["S", "4e", 0.3032, 0.0769, 0.8509], ["S", "4e", 0.4521, 0.6262, 0.2696], ["O", "4e", 0.0445, 0.1445, 0.8995], ["O", "4e", 0.0379, 0.7219, 0.9144], ["O", "4e", 0.0613, 0.5241, 0.7818], ["O", "4e", 0.1344, 0.0333, 0.4784], ["O", "4e", 0.1477, 0.7378, 0.2261], ["O", "4e", 0.1655, 0.514, 0.641], ["O", "4e", 0.2254, 0.1257, 0.7424], ["O", "4e", 0.2514, 0.6523, 0.9091], ["O", "4e", 0.2538, 0.5762, 0.3821], ["O", "4e", 0.3325, 0.179, 0.943], ["O", "4e", 0.3814, 0.5905, 0.1569], ["O", "4e", 0.3839, 0.7507, 0.3159], ["O", "4e", 0.4143, 0.1614, 0.1956], ["O", "4e", 0.4443, 0.023, 0.8475]], "relaxed_in": "r²SCAN", "starting_structure": "a calculated one from the Materials Project"}, "ground_state": {"method": "r²SCAN", "program": "our DFT code", "energy_above_hull_meV_per_atom": 0, "magnetic_order": "none"}, "notes_on_the_results": {"notes": ["What a shell has below the lowest energy that is counted, as in the 2s bands of N, O and F, is left out, so its count can be short. That limit may run through a band here, so the marks and centres of B 2p and S 3p may depend on it.", "The rest of the states lies in shells that aren't named, such as most elements' outer s, or in no orbital, as between the atoms. At the conduction-band bottom it is so large that the named shells are a poor description. Most metals' empty p shells aren't projected on, so their neighbours' counts and shares take in part of that weight."]}, "run_times": {"this_property": ["Our DFT code, r²SCAN single point with density of states (80 atoms, 3×3×3 k-mesh, 210-point k-mesh for the density of states): 6.6 min on 16 vCPUs (AMD EPYC)."]}}